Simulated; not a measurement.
{"formula": "Zr7Co2Au2", "space_group": "Imm2", "property": "optical response and colour of a metal", "method": {"name": "r²SCAN", "program": "dft", "known_error": "In our tests on 21 metals, its reflectance near 633 nm missed the measured one by 4 percentage points in the median, but by 19 to 28 in copper, TiN and AuAl₂, and in an earlier test by 38 in VN."}, "notes": ["The spectrum is that of independent particles, without local fields or spin–orbit coupling. The free electrons' damping isn't calculated, but taken as 0.1 eV. The transitions between bands are smeared by 0.1 eV, and their lifetimes, which would smooth peaks and dips, are left out.", "A reflectance is a flat surface's at normal incidence, and the colour is that of its mirror reflection in daylight. They and ε are means over polarisations. The film is free-standing and has that mean ε, and the sunlight is AM1.5G. The sphere is far smaller than the wavelength, and a value for a range is a mean over photon energy.", "The lowest plasmon is taken as the first energy at which ε₁ rises through zero with an ε₂ under 2, or under 5 if that zero is sharp. The strongest peak of energy loss can lie far higher. Over 8 eV ε₁ often grazes zero, so the plasmon can be many eV wide, and another zero could have counted. Its energy hasn't been tested against measurement.", "The remaining notes are on the crystal's structure and ground state.", "r²SCAN puts the magnetic metals Cr, Fe and Co too low in energy beside many of their compounds, so one that has been made can seem unstable, most of all where that element is among its competing phases."], "values": {"unscreened_plasma_energy_of_free_electrons_eV": 2.46, "least_unscreened_plasma_energy_over_polarisations_eV": 1.51, "polarisation_of_plasmon_and_onset": "along a", "lowest_plasmon_eV": 14.89, "interband_onset_eV": null, "reflectance_percent": {"450 nm": 51, "550 nm": 54, "633 nm": 56, "650 nm": 58}, "permittivity_at_633_nm": {"ε1": -2.8, "ε2": 20}, "interband_ε2": {"0.5 eV": 107, "0.75 eV": 57, "1 eV": 42, "1.25 eV": 37, "1.5 eV": 29, "2 eV": 19, "3 eV": 15, "5 eV": 7.8}, "plasmonic_quality_−ε1/ε2_at_633_nm": 0.14, "colour_CIELAB": {"L*": 78, "a*": 0, "b*": 2, "C*": 3}, "sunlight_absorbed_by_an_opaque_piece_percent": 40, "daylight_through_a_10_nm_film_percent": 23, "width_of_hyperbolic_range_eV": 0.0, "absorption_of_a_small_sphere_in_water_um2_per_um3": {"400 to 700 nm": 15, "700 to 1350 nm": 4.5}, "mean_interband_ε2_from_800_to_2500_nm": 48}, "structure": {"cell": {"a": 3.335, "b": 14.351, "c": 9.238}, "sites": [["Zr", "2a", 0, 0, 0], ["Zr", "4d", 0, 0.1285, 0.4224], ["Zr", "4d", 0, 0.3149, 0.6285], ["Zr", "4d", 0, 0.3564, 0.2756], ["Co", "4d", 0, 0.2352, 0.9387], ["Au", "2a", 0, 0, 0.6614], ["Au", "2b", 0, 0.5, 0.7601]], "relaxed_in": "r²SCAN", "starting_structure": "a calculated one from the Alexandria database"}, "ground_state": {"method": "r²SCAN", "program": "dft", "energy_above_hull_meV_per_atom": 83, "magnetic_order": "none"}, "notes_on_the_results": {"notes": ["The free electrons' plasma energy is 2.46 eV (3.6 along a, 1.5 along b and 1.7 along c). The plasmon is given for light polarised along a, where the crystal conducts best. That polarisation's ε₁ first rises through zero at 2.29 eV, but with an ε₂ of 19 that is too damped to count as a plasmon. The lowest zero that is sharp, or has little loss, is the plasmon at 14.89 eV.", "For light polarised along a, the ε₂ of the transitions between bands is already over 1 at 0.3 eV, the lowest energy that is looked at, so no onset is given. A clear window, in which it stays under 1 just above the plasmon, is looked for only where the plasmon lies under 5 eV.", "At 633 nm, depending on the polarisation, it reflects 59% along a, 54% along b and 57% along c, a contrast of 5 points.", "The absorption of a small sphere of it in water has no strong, clear peak between 0.5 and 5 eV, but rises to 67 μm² per μm³ by 5 eV. The sphere's plasmon needs ε₁ near −3.5 and a small ε₂.", "From 0.91 eV to 1.29 eV, ε₁ is negative for one polarisation and positive for another, and that is the widest of several such stretches. But to count as hyperbolic it has to be larger in size than ε₂ in both, and no such range is 0.05 eV wide. Within that stretch it comes nearest at 1.08 eV, where ε is −6.3 + 47i along a, −1.9 + 40i along b and 5.0 + 38i along c."]}, "run_times": {"this_property": ["r²SCAN single point with independent-particle optics (11 atoms, 320 k-points, 160-point k-mesh for the optics, 189 bands, k·p interpolation between the k-points): 3.3 min on 4 vCPUs (AMD EPYC)."]}}